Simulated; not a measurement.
{"molecule": "VF3", "what": "The cross section and rate for the ionisation of vanadium trifluoride by electrons, with its polarisability, in the gas", "formula": "F3V", "about": "Each species is calculated as one molecule in vacuum, in its lowest form found. Molecules are chosen to fill series, and some have never been made.", "series": ["The ions of MF3, in the gas", "The ions of VX3, in the gas", "The ions of VFₙ, in the gas"], "method": {"structure": "The lowest form found of the neutral, a triplet, from starts that the learned potential OrbMol-v2 proposed. It was relaxed in ωB97X-D3(BJ), in PySCF.", "cross_section": "The binary-encounter-Bethe (BEB) model of Kim and Rudd (Phys. Rev. A 50, 3954), a formula with no fitted constant, on the binding and kinetic energies of Hartree–Fock orbitals from PySCF 2.15.1. Those are in def2-TZVP. The level with the largest share (86%) of the orbital that ωB97X-D3(BJ)'s ion lacks is moved to ωB97M-V's vertical ionisation energy, as is any that lies above that, and the others keep Hartree–Fock's energies, which are often too deep. The rates depend strongly on those levels, so they're rougher than the peak. It's the total over all the ions that a collision gives, but leaves out excitation followed by autoionisation. Orbitals of like energies are listed together. Atoms beyond Ne have that basis uncontracted, and SBKJC core potentials, after Huo and Kim (Chem. Phys. Lett. 319, 576). Ionisation from those cores is left out.", "on_G₀W₀'s_levels": "The same sum, on ωB97X-D3(BJ)'s orbitals in that basis, with their binding energies from PySCF's G₀W₀ (density-fitted, by analytic continuation), and with no level moved. Each estimates a band of the photoelectron spectrum, without spin–orbit coupling, though beyond about 20 eV a real band often breaks up into satellites. Levels that DFT puts deeper than 40 eV only keep DFT's energies, and are marked so. A level's make-up is Löwdin's, in the free atoms' orbitals. Each spin has levels of its own, which only roughly stand for the ion's multiplets.", "dipole_and_polarisability": "ωB97M-V without its VV10 term, in PySCF, with all electrons in x2c-TZVPPall and diffuse functions. The polarisability is the electronic part alone, from the dipole in small static fields."}, "checks_against_measurements": ["On 1 measured peak cross section of a transition metal's compound, BEB on Hartree–Fock's levels is off by 0.30 Å² (2.0%), but that is too few to judge. BEB on G₀W₀'s levels is off by 9.7%.", "The rates, and the cross sections away from the peak, aren't checked.", "On 23 measured first photoelectron bands of transition metals' compounds (mostly closed shells), G₀W₀ is off by a mean of 0.25 eV (2.6%) and at most 0.7 eV, which passes the limit of 5% that was set beforehand. Their deeper levels aren't checked.", "On 16 measured polarisabilities (of hydrides, halides, three metallocenes and OsO4), ωB97M-V is off by a mean of 0.31 Å³ (3.6%), which passes the limit of 6% that was set beforehand, as do its trends. It had no case like this one, so this counts as unchecked."], "doubts": ["Some of these results are doubtful; see the notes after them."], "vertical_ionisation_energy_eV": {"ωB97M-V": 10.66, "PBE0-D3(BJ)": 10.58, "r²SCAN-D4": 10.02, "B2GP-PLYP-D3(BJ)": 10.37, "CCSD(T)": 10.49}, "Hartree–Fock_orbitals_[binding_eV,kinetic_eV,electrons]": [[14.8, 115.9, 1], [15.1, 126.5, 1, "moved to the ionisation energy"], [16.9, 83.8, 2], [17.4, 81.5, 5], [17.7, 81.6, 3], [18.2, 82.9, 3], [18.6, 83.3, 2], [19.0, 84.4, 1], [19.2, 99.1, 1], [20.0, 96.0, 1], [42.0, 107.5, 5], [42.6, 106.4, 1], [55.1, 75.0, 1], [57.6, 73.5, 2], [61.4, 74.9, 2], [62.9, 75.3, 1], [89.8, 41.1, 1], [94.1, 41.3, 1], [715.1, 1013.4, 6]], "BEB_cross_section_Å²": {"12 eV": 0.0281, "15 eV": 0.0956, "20 eV": 0.586, "30 eV": 2.31, "50 eV": 4.21, "70 eV": 5.1, "100 eV": 5.62, "200 eV": 5.36, "500 eV": 3.66, "1000 eV": 2.37}, "its_peak": {"eV": 124, "Å²": 5.7}, "BEB_rate_coefficient_for_Maxwellian_electrons_m³_per_s": {"kT = 2 eV": {"value": 2e-17, "with_the_methods'_highest_and_lowest_ionisation_energies": [2e-17, 2.7e-17]}, "kT = 3 eV": {"value": 2.5e-16, "with_the_methods'_highest_and_lowest_ionisation_energies": [2.5e-16, 2.9e-16]}, "kT = 5 eV": {"value": 2.7e-15, "with_the_methods'_highest_and_lowest_ionisation_energies": [2.7e-15, 2.8e-15]}, "kT = 10 eV": {"value": 2.2e-14, "with_the_methods'_highest_and_lowest_ionisation_energies": [2.2e-14, 2.2e-14]}}, "on_G₀W₀'s_levels": {"G₀W₀_levels_[binding_eV,kinetic_eV,electrons,make-up]": [[10.7, 137.2, 1, "70% V 3d, 25% F 2p"], [10.8, 112.3, 1, "75% V 3d"], [14.9, 86.3, 2, "99% F 2p"], [15.4, 83.3, 6, "96% F 2p"], [15.7, 86.7, 2, "86% F 2p"], [16.1, 84.2, 4, "88% F 2p"], [16.6, 86.7, 3, "82% F 2p"], [17.0, 90.3, 1, "78% F 2p"], [36.5, 109.3, 5, "93% F 2s"], [36.9, 108.1, 1, "90% F 2s"], [48.8, 74.3, 1, "100% V 3p", "DFT's"], [50.5, 72.9, 2, "96% V 3p", "DFT's"], [52.3, 74.2, 3, "98% V 3p", "DFT's"], [77.6, 40.6, 1, "99% V 3s", "DFT's"], [79.7, 40.9, 1, "99% V 3s", "DFT's"], [673.8, 1012.9, 6, "100% F 1s", "DFT's"]], "BEB_cross_section_Å²": {"12 eV": 0.0508, "15 eV": 0.183, "20 eV": 1.3, "30 eV": 3.35, "50 eV": 5.49, "70 eV": 6.46, "100 eV": 6.96, "200 eV": 6.47, "500 eV": 4.34, "1000 eV": 2.78}, "its_peak": {"eV": 115, "Å²": 7.0}, "BEB_rate_coefficient_for_Maxwellian_electrons_m³_per_s": {"kT = 2 eV": 4.2e-17, "kT = 3 eV": 5e-16, "kT = 5 eV": 4.6e-15, "kT = 10 eV": 3.2e-14}, "agreement": "Its first level, at 10.71 eV, is within 1% of ωB97M-V's vertical ionisation energy. Its peak is 23% above that on Hartree–Fock's levels, and its rate at kT = 3 eV is 102% above theirs."}, "in_ωB97M-V": {"dipole_moment_D": 0.68, "mean_polarisability_Å³": 4.53}, "atoms_in_ωB97X-D3(BJ)_Å": "V 0.000 0.000 0.000; F 0.237 1.025 -1.404; F 1.218 -0.300 1.207; F -1.613 -0.688 0.040", "notes_on_the_results": {"doubts": ["CCSD(T) is unsure, since its triples move it by 0.91 eV for the vertical ionisation energy."]}, "run_times": ["ωB97X-D3(BJ) relaxations of a neutral species, with its vibrations, and its single points in four functionals and with spin–orbit coupling, and its ions at that structure, its Hartree–Fock orbitals and its dipole in small fields, in PySCF (4 atoms): 424 s on 4 vCPUs (AMD EPYC).", "ωB97X-D3(BJ) single points of a neutral and its cation, with the neutral's Hartree–Fock orbitals and G0W0 levels, in PySCF (4 atoms): 38 s on 4 vCPUs (AMD EPYC)."]}